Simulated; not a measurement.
{"formula": "Sc6SnP2S3", "space_group": "C2/m", "property": "electric field gradients and quadrupole couplings", "method": {"name": "r²SCAN", "program": "dft", "known_error": "In our tests on 74 crystals, 83 quadrupole couplings of various elements lay typically 10% from the measured ones, and within 25% four times in five, though small ones can be far off."}, "notes": ["The gradients are for atoms at rest. Vzz is the tensor's principal value of largest size. A coupling is the size of eQVzz/h, for the isotope's tabulated quadrupole moment Q (Stone, IAEA, INDC(NDS)-0833, 2021). A site's number counts its element's sites in the structure's order.", "Spin–orbit coupling is left out, which can move the gradients at and beside Sn. In our tests it moved some heavy elements' by next to nothing, and Bi's in Bi₂Se₃ by over half."], "caution": "Some of these results are doubtful; see the notes after them.", "structure": {"cell": {"a": 16.593, "b": 3.753, "c": 7.676, "beta": 103.38}, "sites": [["Sc", "4i", 0.1716, 0, 0.5777], ["Sc", "4i", 0.1738, 0, 0.0974], ["Sc", "4i", 0.4976, 0, 0.729], ["Sn", "2a", 0, 0, 0], ["P", "4i", 0.3327, 0, 0.6646], ["S", "2c", 0, 0, 0.5], ["S", "4i", 0.3338, 0, 0.1688]], "relaxed_in": "r²SCAN", "starting_structure": "a calculated one from the Alexandria database"}, "values": {"sites": {"Sc1": {"Vzz_1e21_V_per_m2": 0.29, "asymmetry": 0.12, "Vzz_axis": "at 40° to its shortest bond (to P)", "isotope": "45Sc", "quadrupole_coupling_size_MHz": 1.57, "highest_NQR_line_MHz": 0.335}, "Sc2": {"Vzz_1e21_V_per_m2": -1.69, "asymmetry": 0.1, "Vzz_axis": "along its bonds to S and Sn", "isotope": "45Sc", "quadrupole_coupling_size_MHz": 9.01, "highest_NQR_line_MHz": 1.93}, "Sc3": {"Vzz_1e21_V_per_m2": 1.77, "asymmetry": 0.11, "Vzz_axis": "along its bonds to P and S", "isotope": "45Sc", "quadrupole_coupling_size_MHz": 9.42, "highest_NQR_line_MHz": 2.02}, "Sn": {"Vzz_1e21_V_per_m2": 10.8, "asymmetry": 0.34}, "P": {"Vzz_1e21_V_per_m2": 0.35, "asymmetry": 0.26}, "S1": {"Vzz_1e21_V_per_m2": -2.04, "asymmetry": 0.56, "isotope": "33S", "quadrupole_coupling_size_MHz": 3.42, "highest_NQR_line_MHz": 1.8}, "S2": {"Vzz_1e21_V_per_m2": -1.12, "asymmetry": 0.66, "isotope": "33S", "quadrupole_coupling_size_MHz": 1.88, "highest_NQR_line_MHz": 1.01}}}, "ground_state": {"method": "r²SCAN", "program": "dft", "energy_above_hull_meV_per_atom": 69, "magnetic_order": "none"}, "notes_on_the_results": {"notes": ["At Sc1, a coarser mesh of k-points changes the gradient by 7%.", "At Sn, P, S1 and S2, a coarser mesh of k-points may change the gradient by up to a quarter, or by 0.04 × 10²¹ V/m² where it is small."]}, "run_times": {"this_property": ["r²SCAN single point with electric field gradients, 2 runs (12 atoms): 11 s (450 k-points) and 26 s (972 k-points) on 16 vCPUs (AMD EPYC)."]}}